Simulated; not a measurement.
{"subject": "Segregation of Al to the coincidence interface of Ir(111) with N-terminated TiN(111)", "series": ["Guests at the coincidence interface of Ir(111) with N-terminated TiN(111), in which the guest changes", "Al at the interfaces of Ir (fcc), in which the other material or the faces that meet changes"], "method": "Plane-wave PAW r²SCAN, at a cutoff of 570 eV, with no spin–orbit coupling, zero-point energy or entropy. The periodic cell has 184 sites and one guest for every 1.02 nm² of the interface, 10.9 Å from its images. Its size is fixed, and its second interface, whose atoms are held, is 12.8 Å away across the Ir. The learned potential PET-MAD proposed forms at the interface from 44 starts. r²SCAN relaxed 8 of those forms, mostly the likeliest to be lowest. The perfect crystal, in a cell of 108 sites, was searched likewise. The starts had the guest both on sites and in holes, and an atom that it replaces goes to the perfect crystal. A guest beside a vacancy wasn't tried, and a large one may lie lower there. Nor was it tried on the sites of the TiN or inside that, where it may lie lower. Relaxations ran to 0.015 eV/Å, looser than the program's default, on 4 k-points with a Gaussian smearing of 0.25 eV. Each energy is a single point on 25 k-points, at a smearing of 0.15 eV, with a search for lower electronic states, extrapolated to no smearing. In those the program solves a few k-points and interpolates to the rest, which isn't its default, and the search's trials take a coarser mesh. The other cells' meshes are about as dense. The other methods are such single points on r²SCAN's lowest structures, scaled to their own volume of Ir: PBEsol (480 eV, lengths × 0.9959) and RPBE (480 eV, lengths × 1.011). Neighbours are an element's atoms up to 1.25 times as far as its nearest. A segregation energy is a form's energy less that of the guest's lowest form in the perfect crystal, so a negative one means that the interface binds it. Whether the guest would dissolve or precipitate isn't tested.", "known_errors": "In our tests on 6 cases at interfaces, twice the area moved the lowest segregation energy by 0.04 eV on average (8% of the mean size, and at most 0.11 eV), and the change in the work of separation by 0.07 eV on average (8% of the mean size, and at most 0.18 eV). Harder searches on other potentials found a form over 0.05 eV lower, in the bulk or at the interface, in none of 20 random cases, and on the faces in 4 of 20. None of those tests had a compound wire or SiO2. ", "lab_check": "Too few measurements could be compared to pass or fail our segregation energies at interfaces. Against the only one, a loosely measured enthalpy at Al's interface with Al₂O₃, r²SCAN bound the guest too weakly, by 57% of the measured size.", "clean_interface": {"method": "r²SCAN", "surface_cells_of_wire_and_partner": [16, 13], "angle_between_their_shortest_lattice_vectors_deg": 13.9, "wire_strain_percent": 0, "partner_principal_strains_percent": [0.8, 0.8], "wire_thickness_A": 12.8, "partner_thickness_A": 8.9, "wire_atoms_in_a_full_layer": 16, "wire_atoms_added_at_the_interface": -3, "wires_outer_layers": [{"atoms": 13, "spacing_from_the_partners_first_layer_A": 1.87}], "pairs_across_the_interface": {"Ir-N": {"shortest_A": 1.98, "within_2.54_A": {"pairs_per_nm2": 12.7, "mean_A": 2.0}}, "Ir-Ti": {"shortest_A": 2.95, "within_3.61_A": {"pairs_per_nm2": 29.3, "mean_A": 3.27}}}, "work_of_separation_J_m2": 2.52, "parted_face": "The faces keep the interface's own arrangement or number of atoms, so they aren't both perfect.", "work_of_adhesion_against_a_perfect_face_J_m2": 1.86, "work_of_parting_one_layer_within_the_wire_J_m2": 4.74, "found_by": "learned potentials' searches over translations and the number of the wire's atoms, with the lowest forms relaxed in r²SCAN. The orientation and termination were chosen, and the interface was kept sharp."}, "in_the_perfect_crystal": [{"form": "in place of Ir", "r²SCAN": {"site_without_the_guest": {"neighbours": "12 Ir at a mean 2.72 Å", "Voronoi_volume_A3": 14.2}, "guest_to_neighbours_A": {"Ir": [2.71, 2.71, 2.71, 2.71, 2.71, 2.71, 2.71, 2.71, 2.71, 2.71, 2.71, 2.71]}, "guest_Voronoi_volume_A3": 14.1, "largest_move_of_the_host_A": 0.01, "guest_Bader_charge_e": 2.32}}], "at_the_interface": [{"form": "in place of Ir, 0.9 Å from the plane", "such_places_per_nm2": 0.98, "r²SCAN": {"site_without_the_guest": {"neighbours": "1 N at a mean 1.98 Å and 7 Ir at a mean 2.71 Å", "Voronoi_volume_A3": 15.8}, "guest_to_neighbours_A": {"N": [1.89], "Ir": [2.52, 2.63, 2.7, 2.71, 2.75, 2.88, 2.89]}, "guest_Voronoi_volume_A3": 15.6, "largest_move_of_the_host_A": 0.07, "guest_Bader_charge_e": 2.28, "segregation_energy_eV": -0.81}}, {"form": "in place of Ir, 0.9 Å from the plane", "such_places_per_nm2": 0.98, "r²SCAN": {"site_without_the_guest": {"neighbours": "1 N at a mean 2.01 Å and 7 Ir at a mean 2.72 Å", "Voronoi_volume_A3": 15.1}, "guest_to_neighbours_A": {"N": [1.89], "Ir": [2.57, 2.61, 2.62, 2.76, 2.81, 3.0, 3.13]}, "guest_Voronoi_volume_A3": 15.5, "largest_move_of_the_host_A": 0.13, "guest_Bader_charge_e": 2.25, "segregation_energy_eV": -0.73}}, {"form": "interstitial, 0.7 Å from the plane", "such_places_per_nm2": 0.98, "r²SCAN": {"nearest_site_of_the_clean_cell_A": 2.18, "guest_to_neighbours_A": {"N": [2.11, 2.15], "Ir": [2.5, 2.55, 2.68, 2.74, 2.8, 2.81, 2.95], "Ti": [2.89, 3.4, 3.42]}, "guest_Voronoi_volume_A3": 13.6, "largest_move_of_the_host_A": 0.21, "guest_Bader_charge_e": 2.31, "segregation_energy_eV": -0.64}}, {"form": "interstitial, 0.8 Å from the plane", "such_places_per_nm2": 0.98, "r²SCAN": {"nearest_site_of_the_clean_cell_A": 2.21, "guest_to_neighbours_A": {"N": [2.07, 2.39], "Ir": [2.52, 2.56, 2.59, 2.75, 2.81, 2.85, 2.87, 3.01]}, "guest_Voronoi_volume_A3": 13.7, "largest_move_of_the_host_A": 0.22, "guest_Bader_charge_e": 2.3, "segregation_energy_eV": -0.62}}, {"form": "in place of Ir, 0.9 Å from the plane", "such_places_per_nm2": 0.98, "r²SCAN": {"site_without_the_guest": {"neighbours": "1 N at a mean 2.04 Å and 6 Ir at a mean 2.70 Å", "Voronoi_volume_A3": 15.8}, "guest_to_neighbours_A": {"N": [1.91], "Ir": [2.47, 2.69, 2.81, 2.9, 2.93, 2.94]}, "guest_Voronoi_volume_A3": 16.9, "largest_move_of_the_host_A": 0.08, "guest_Bader_charge_e": 2.18, "segregation_energy_eV": -0.54}}, {"form": "in place of Ir, 0.9 Å from the plane", "such_places_per_nm2": 0.98, "r²SCAN": {"site_without_the_guest": {"neighbours": "1 N at a mean 1.99 Å and 9 Ir at a mean 2.73 Å", "Voronoi_volume_A3": 13.6}, "guest_to_neighbours_A": {"N": [1.89]}, "guest_Voronoi_volume_A3": 13.4, "largest_move_of_the_host_A": 0.06, "guest_Bader_charge_e": 2.33, "segregation_energy_eV": -0.52}}, {"form": "in place of Ir, 0.9 Å from the plane (the tightest site)", "such_places_per_nm2": 0.98, "r²SCAN": {"site_without_the_guest": {"neighbours": "1 N at a mean 1.98 Å and 9 Ir at a mean 2.73 Å", "Voronoi_volume_A3": 13.6}, "guest_to_neighbours_A": {"N": [1.89]}, "guest_Voronoi_volume_A3": 13.5, "largest_move_of_the_host_A": 0.03, "guest_Bader_charge_e": 2.31, "segregation_energy_eV": -0.38}}, {"form": "in place of Ir, 3.1 Å from the plane (the roomiest site)", "such_places_per_nm2": 0.98, "r²SCAN": {"site_without_the_guest": {"neighbours": "10 Ir at a mean 2.68 Å", "Voronoi_volume_A3": 15.8}, "guest_to_neighbours_A": {"Ir": [2.45, 2.59, 2.67, 2.69, 2.72, 2.73, 2.74, 2.78, 2.79, 2.81]}, "guest_Voronoi_volume_A3": 16.1, "largest_move_of_the_host_A": 0.05, "guest_Bader_charge_e": 2.24, "segregation_energy_eV": -0.12}}], "lowest_form": {"segregation_energy_eV": {"r²SCAN": -0.81, "RPBE": -0.77}, "agreement": "The methods agree on the sign. In r²SCAN and RPBE the interface binds the guest. They span 0.04 eV, or 5% of the largest."}, "cohesion": {"method": "The cell is parted between its two materials by 13 Å of vacuum, with a dipole correction, and relaxed. The change in the work of separation is the guest's energy on the faces less that in its lowest form at the interface (Rice and Wang's measure), so a positive one strengthens it and a negative one embrittles it. This is ideal brittle parting, with no plasticity, and it matters only as far as the guest gathers there. r²SCAN relaxed 13 of the potential's forms on the faces. Some places that would also draw an added Ir atom out of the perfect crystal aren't counted for an added guest. The two materials stay joined at the cell's second interface.", "lab_check": "This sort missed its lab check, of the sign of a guest's effect on adhesion. With the guest in the lowest form that counted on either face, r²SCAN (in some cases r²SCAN+rVV10) had the right sign in 12 of 13 cases where it lowers a measured adhesion, and in 6 of 11 where it raises one (3 of 11 before we found values on oxides' faces unsound, and stopped counting them). With the guest kept on the wire's face those were 9 of 13 and 9 of 11. Most of the measurements are loose, and a bare face can be far more reactive than a real one.", "with_the_guest_on_the_face_of_the_wire": {"form": "in place of Ir, in the outermost plane of the face of Ir", "r²SCAN": {"site_without_the_guest": {"neighbours": "7 Ir at a mean 2.66 Å"}, "guest_to_neighbours_A": {"Ir": [2.58, 2.65, 2.66, 2.66, 2.67, 2.77, 2.77]}, "largest_move_of_the_host_A": 0.04, "guest_Bader_charge_e": 1.88, "change_in_work_function_eV": -0.04, "segregation_energy_eV": -0.62}, "change_in_work_of_separation_eV_per_guest": {"r²SCAN": 0.19, "RPBE": 0.25}, "at_this_coverage": {"r²SCAN": {"J_m2": 0.03, "percent_of_the_clean_work": 1.2}}, "agreement": "The methods agree on the sign. In r²SCAN and RPBE it raises the work of separation of the interface. They span 0.06 eV, or 24% of the largest."}, "with_the_guest_on_the_face_of_the_other_material": {"form": "added, 0.9 Å beyond the outermost plane of the face of TiN", "r²SCAN": {"guest_to_neighbours_A": {"N": [1.83, 1.83, 1.83]}, "largest_move_of_the_host_A": 0.27, "guest_Bader_charge_e": 2.32, "change_in_work_function_eV": -1.38, "segregation_energy_eV": -0.18}, "change_in_work_of_separation_eV_per_guest": {"r²SCAN": 0.63, "RPBE": 0.77}, "at_this_coverage": {"r²SCAN": {"J_m2": 0.1, "percent_of_the_clean_work": 3.9}}, "agreement": "The methods agree on the sign. In r²SCAN and RPBE it raises the work of this parting, which isn't the easiest. They span 0.14 eV, or 18% of the largest."}}, "structure": {"about": "The lowest form at the interface, relaxed in r²SCAN, in Å, from the guest outwards. The interface is normal to z.", "cell": [[10.875, 0.0, 0.0], [-5.437, 9.418, 0.0], [0.025, 1.084, 21.751]], "atoms": "Al 0.00 0.00 0.00; N -0.13 -0.55 1.80; Ir -0.20 -1.33 -2.13; Ir 2.62 0.21 -0.05; Ir 1.18 1.01 -2.22; Ir 1.05 2.50 -0.05; Ir 1.45 -2.33 -0.04; Ir -1.57 0.99 -2.21; Ir -1.68 2.36 -0.04; N 0.79 2.25 1.91; Ti 1.14 0.57 2.85; N -2.12 1.53 1.74; Ti -1.83 -0.16 2.72; N 2.81 0.08 1.93; Ti 0.31 -2.30 2.69; Ir 2.55 -1.33 -2.19; N -3.04 -1.38 1.69; Ir -2.87 -1.29 -2.22; N 1.98 -2.84 1.81; Ti -0.92 2.75 2.77; Ir -0.24 3.37 -2.19; N -0.86 -3.60 1.78; N -0.50 1.04 4.13; Ir -0.38 -4.29 -0.05; Ir -3.99 -1.85 -0.04; Ir 1.12 -3.67 -2.21; Ir -1.62 -3.64 -2.20; N 1.58 -1.14 4.12; Ti 3.22 -1.64 2.79; Ir 1.17 -0.54 -4.40; Ir 3.90 1.07 -2.20; Ir 4.14 -2.07 -0.04; N -1.34 -1.88 4.05; Ir 3.81 2.70 -0.04; Ir -1.54 -0.53 -4.41; Ir 2.46 3.41 -2.19; Ti -2.54 -3.08 2.64; Ir -0.19 1.82 -4.43; Ti 2.07 3.42 2.82; Ir -4.24 1.10 -2.20; N -1.34 4.45 1.78; Ir -2.91 3.41 -2.21; Ti -3.83 1.99 2.73; N 3.72 2.92 1.92; Ti 4.11 1.23 2.82; N 2.43 1.76 4.18; Ir -4.28 2.89 -0.04; Ir -0.21 -2.89 -4.44; N -3.41 0.31 4.07; Ti -0.08 -0.67 5.32; Ir 2.53 1.83 -4.42; N -5.12 0.76 1.87; Ir -5.49 0.41 -0.05; Ti -4.70 -0.96 2.70; Ir -2.91 1.83 -4.42; N 4.87 -2.13 1.83; N 0.34 3.93 4.13; Ir 3.86 -3.66 -2.20; N -2.58 3.20 4.09; N 0.76 -4.04 4.09; Ir 2.51 -2.88 -4.41; Ti 0.74 2.26 5.35; Ti 2.44 -4.52 2.82; N -4.21 3.67 1.78; Ir 5.31 -1.24 -2.19; Ir 3.89 -0.52 -4.42; Ti -2.15 1.54 5.31; Ir -2.93 -2.87 -4.42; Ti 2.84 0.08 5.36; N 4.52 -0.42 4.13; Ir -4.26 -0.51 -4.43; Ir 1.15 4.19 -4.41; Ti -2.99 -1.38 5.25; Ir -1.57 4.18 -4.42; Ti 1.97 -2.84 5.31; N 3.68 -3.31 4.10; Ti -0.91 -3.59 5.27; Ir -0.19 0.26 -6.64; N 1.17 0.55 6.54; N -1.75 -0.19 6.48; Ir 4.92 -4.62 -0.02; N 0.34 -2.37 6.50; Ir -5.67 3.44 -2.20; Ti -1.37 4.44 5.31; Ir 1.16 -2.10 -6.65; Ir 2.52 0.25 -6.62; N -0.94 2.73 6.52; Ir -1.56 -2.09 -6.63; Ti 3.72 2.94 5.35; Ti 5.37 -3.84 2.78; Ir 1.16 2.61 -6.63; Ir -2.90 0.27 -6.64; N -5.50 2.48 4.12; Ir -1.54 2.62 -6.67; Ti -5.04 0.80 5.29; Ir -5.63 1.84 -4.42; Ir 5.24 -2.87 -4.41; Ir -4.29 4.19 -4.42; N 3.26 -1.62 6.50; Ti 4.91 -2.10 5.28; N -2.59 -3.08 6.45; N 2.01 3.45 6.50; Ti -5.87 4.15 2.79; Ti -4.24 3.68 5.31; Ir 6.55 -3.62 -2.17; N 4.12 1.29 6.52; N -3.84 2.00 6.52; Ti -0.51 0.95 7.89; Ir 3.87 -2.10 -6.64; Ir -0.20 -4.44 -6.65; N -4.66 -0.90 6.46; Ti 1.66 -1.12 7.89; Ti -1.30 -1.96 7.80; Ir -4.29 -2.09 -6.64; N 6.61 -2.58 4.08; Ir -4.27 2.61 -6.65; Ir 2.52 -4.45 -6.66; Ti 2.37 1.81 7.91; Ir -2.93 -4.44 -6.63; N 7.07 -4.33 1.88; Ti -3.38 0.27 7.82; N -3.01 4.90 6.52; Ir -5.63 0.26 -6.65; Ti 0.24 3.95 7.83; N -0.07 -0.78 8.79; Ti -2.61 3.18 7.82; Ti 0.78 -4.06 7.81; Ir 7.71 -4.42 -0.01; Ir -0.24 -1.28 -8.83; Ir 1.21 1.07 -8.83; Ir -1.55 1.08 -8.88; Ti 4.59 -0.33 7.83; N 0.64 2.29 8.80; N -2.15 1.47 8.82; N 5.35 -3.79 6.47; Ti 3.70 -3.26 7.85; N 2.95 0.14 8.79; Ir 2.51 -1.35 -8.83; Ir -7.02 4.19 -4.41; N -2.97 -1.45 8.70; Ir -2.94 -1.29 -8.87; N 2.03 -2.80 8.83; Ir -0.15 3.40 -8.87; N -0.94 -3.63 8.77; Ir 5.23 -4.44 -6.65; Ir 1.12 -3.68 -8.87; Ir -1.58 -3.63 -8.87; N -5.92 4.17 6.52; Ir 3.91 1.03 -8.87; Ti 7.04 -4.28 5.28; N -7.60 4.65 4.12; Ir 2.55 3.41 -8.86; Ir -4.28 1.03 -8.84; Ti -5.51 2.51 7.82; Ir -2.90 3.39 -8.85; N -1.39 4.48 8.77; Ir -6.99 2.62 -6.62; N 3.65 2.97 8.82; N -5.00 0.81 8.77; N 4.99 -2.05 8.71; Ir 3.88 -3.69 -8.87; Ir 5.22 -1.34 -8.87; Ti 6.61 -2.58 7.78; N -4.26 3.69 8.99; Ir -1.60 0.69 10.66; Ir -0.23 -1.63 10.68; Ir 1.19 0.56 10.84; Ir -5.64 3.41 -8.83; Ir 0.00 2.88 10.69; Ir 2.46 -1.91 10.66; Ir -2.93 -1.73 10.69; Ir 3.79 0.43 10.68; Ir 2.69 2.91 10.66; Ir -2.91 2.93 10.73; Ir -1.47 -4.05 10.68; Ir -4.37 0.57 10.68; Ir 1.18 -4.17 10.73; Ir 6.60 -3.66 -8.88; Ti -7.67 4.64 7.84; N 6.96 -4.26 8.71; Ir -1.48 5.16 10.69; Ir 5.22 -1.85 10.69; Ir -5.58 2.92 10.73; Ir 6.70 -4.16 10.69"}, "notes_on_the_results": {"doubts": ["In PBEsol, at the interface, there's no value. Another form or spin state lies over 0.05 eV below r²SCAN's lowest there, in that method."]}, "run_times": ["relaxations with the learned potential PET-MAD, which propose the guest's sites, 3 runs (108 to 184 atoms): 101 to 240 s each on 16 vCPUs (AMD EPYC, Intel Xeon).", "r²SCAN relaxation, 3 runs (108 to 109 atoms): 135 to 451 s each on 8 vCPUs (AMD EPYC).", "r²SCAN single point, with a search for lower electronic states, in the DFT code, 3 runs (108 to 184 atoms): 302 to 1,855 s each on 16 vCPUs (AMD EPYC).", "PBEsol stresses of the perfect crystal, for its lattice, in the DFT code (1 atoms): 5 s on 16 vCPUs (AMD EPYC).", "PBEsol single point, with a search for lower electronic states, in the DFT code (108 atoms): 104 s on 16 vCPUs (AMD EPYC).", "PBEsol single point, with a search for lower electronic states, in the DFT code, 3 runs (108 to 184 atoms): 21 to 62 s each on one H200.", "RPBE stresses of the perfect crystal, for its lattice, in the DFT code (1 atoms): 5 s on 16 vCPUs (AMD EPYC).", "RPBE single point, with a search for lower electronic states, in the DFT code (108 atoms): 145 s on 16 vCPUs (Intel Xeon).", "RPBE single point, with a search for lower electronic states, in the DFT code, 3 runs (108 to 184 atoms): 22 to 40 s each on one H200.", "r²SCAN relaxation, 11 runs (184 to 185 atoms): 319 to 2,268 s each on 16 vCPUs (AMD EPYC, Intel Xeon).", "r²SCAN single point, with a search for lower electronic states, in the DFT code, 11 runs (184 to 185 atoms): 54 to 128 s each on one H100.", "PBEsol single point, with a search for lower electronic states, in the DFT code, 3 runs (184 to 185 atoms): 31 to 44 s each on one H100.", "RPBE single point, with a search for lower electronic states, in the DFT code, 3 runs (184 to 185 atoms): 35 to 60 s each on one H100.", "r²SCAN relaxation, 15 runs (184 to 185 atoms): 21 to 41 s each on one H100.", "r²SCAN single point, with a search for lower electronic states, in the DFT code (184 atoms): 96 s on one H200."]}